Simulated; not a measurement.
{"formula": "Mg(OH)F", "space_group": "Pnma", "property": "refractive index and optical absorption", "method": {"name": "r²SCAN by independent particles, moved to HSE06's gap, without excitons, local fields, phonons or spin–orbit coupling", "program": "dft", "known_error": "In our tests on 54 crystals with direct gaps over 1.2 eV, it missed the refractive index measured below the gap by 3% on average, while Abbe numbers were about a quarter too high, and absorption near the edge was often only half the measured."}, "notes": ["The onsets share the error of HSE06's gap. In our tests on 19 crystals other than halides to which it gave over 6 eV, HSE06 missed the measured gap, mostly an edge of absorption, by 0.65 eV on average, and was usually too narrow.", "The remaining notes are on the crystal's structure and ground state.", "The gap in r²SCAN is typically 20 to 30% too narrow, by our tests."], "structure": {"cell": {"a": 10.104, "b": 3.083, "c": 4.614}, "sites": [["Mg", "4c", 0.1321, 0.25, 0.0072], ["O", "4c", 0.4528, 0.25, 0.2823], ["H", "4c", 0.4349, 0.25, 0.0777], ["F", "4c", 0.2923, 0.25, 0.7474]], "relaxed_in": "r²SCAN", "starting_structure": "a measured one from the Crystallography Open Database"}, "values": {"refractive_index_at_long_wavelengths": 1.47, "electronic_permittivity": 2.16, "refractive_index_at_589_nm": 1.48, "refractive_index_at_589_nm_by_polarisation": {"along a": 1.47, "along b": 1.47, "along c": 1.49}, "birefringence_at_long_wavelengths": 0.018, "birefringence_at_589_nm": 0.017, "abbe_number": 92, "onset_of_direct_absorption_at_1_per_μm_eV": 6.95, "onset_above_band_gap_eV": 0.06, "onset_of_direct_absorption_at_10_per_μm_eV": 8.62, "direct_absorption_at_589_nm_per_μm": 0, "efficiency_of_an_ideal_solar_cell_0.5_μm_thick_by_direct_absorption_percent": 0.0}, "ground_state": {"method": "r²SCAN", "program": "dft", "energy_above_hull_meV_per_atom": 0, "magnetic_order": "none"}, "notes_on_the_results": {"notes": ["Every transition is moved up by 1.16 eV, which makes the least direct gap 6.89 eV, as in HSE06. That is also its band gap.", "The transition across r²SCAN's least direct gap, at Γ, is allowed: its Kane energy 2|p|²/m is 1.73 eV, as a mean over polarisations (0.00 along a, 5.2 along b and 0.00 along c). That is summed over the 2 transitions within about 0.03 eV of the lowest.", "Some polarisation reaches 1 per μm at 6.90 eV, and at 8.61 eV all of them do, a spread of 1.71 eV. By axis, it is first reached at 7.67 eV along a, 6.90 eV along b and 8.61 eV along c."]}, "run_times": {"this_property": ["HSE06 single point with band energies (16 atoms, 32 k-points, bands at 2 k-points): 9 s on 16 vCPUs (Intel Xeon).", "r²SCAN single point with independent-particle optics, 2 runs (16 atoms, 112 k-points): 11 s (1 k-point for the optics, 28 empty bands) and 2.6 min (40 empty bands) on 4 vCPUs (AMD EPYC).", "Together these used 13 vCPU-minutes."]}}